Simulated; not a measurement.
{"formula": "Cs3Sb2I9", "space_group": "P6_3/mmc", "property": "electric field gradients and quadrupole couplings", "method": {"name": "r²SCAN+rVV10", "program": "dft", "known_error": "In our tests on 74 crystals, 83 quadrupole couplings of various elements lay typically 10% from the measured ones, and within 25% four times in five, though small ones can be far off."}, "notes": ["The gradients are for atoms at rest. Vzz is the tensor's principal value of largest size. A coupling is the size of eQVzz/h, for the isotope's tabulated quadrupole moment Q (Stone, IAEA, INDC(NDS)-0833, 2021). A site's number counts its element's sites in the structure's order.", "Spin–orbit coupling is left out, which can move the gradients at and beside Sb and I. In our tests it moved some heavy elements' by next to nothing, and Bi's in Bi₂Se₃ by over half.", "The remaining notes are on the crystal's structure and ground state.", "The gap of a halide in r²SCAN+rVV10 is typically 25 to 35% too narrow, by our tests.", "With spin–orbit coupling a gap in r²SCAN+rVV10 is usually too narrow, so it needn't be nearer the real one than the gap without."], "caution": "The crystal's structure or ground state is in some doubt; see the notes after the results.", "values": {"sites": {"Cs1": {"Vzz_1e21_V_per_m2": 0.62, "asymmetry": 0.0, "isotope": "133Cs", "quadrupole_coupling_size_MHz": 0.052, "highest_NQR_line_MHz": 0.011}, "Cs2": {"Vzz_1e21_V_per_m2": 0.98, "asymmetry": 0.0, "isotope": "133Cs", "quadrupole_coupling_size_MHz": 0.081, "highest_NQR_line_MHz": 0.017}, "Sb": {"Vzz_1e21_V_per_m2": -3.65, "asymmetry": 0.0, "isotope": "121Sb", "quadrupole_coupling_size_MHz": 47.9, "highest_NQR_line_MHz": 14.4}, "I1": {"Vzz_1e21_V_per_m2": -24.7, "asymmetry": 0.46, "Vzz_axis": "at right angles to c", "isotope": "127I", "quadrupole_coupling_size_MHz": 410, "highest_NQR_line_MHz": 118}, "I2": {"Vzz_1e21_V_per_m2": 49.6, "asymmetry": 0.01, "Vzz_axis": "towards a neighbouring Sb", "isotope": "127I", "quadrupole_coupling_size_MHz": 826, "highest_NQR_line_MHz": 248}}}, "structure": {"cell": {"a": 8.324, "c": 20.872}, "sites": [["Cs", "2b", 0, 0, 0.25], ["Cs", "4f", "1/3", "2/3", 0.0791], ["Sb", "4f", "1/3", "2/3", 0.6559], ["I", "6h", 0.493, 0.986, 0.25], ["I", "12k", 0.1646, 0.3292, 0.5813]], "relaxed_in": "r²SCAN+rVV10", "starting_structure": "a calculated one from the Materials Project"}, "ground_state": {"method": "r²SCAN+rVV10", "program": "dft", "energy_above_hull_meV_per_atom": 0, "magnetic_order": "none"}, "notes_on_the_results": {"notes": ["By Löwdin's projections, I1's p orbital along the axis of Vzz holds 1.88 electrons, and the two across it 1.71 each on average; I2's p orbital along the axis of Vzz holds 1.51 electrons, and the two across it 1.87 each on average. These counts move charge from anions to cations, so they compare only between sites with like neighbours, and to about 0.03 electron. In our tests such counts followed large changes of a gradient, but not always those of about 10%.", "The remaining notes are on the crystal's structure and ground state.", "The ground state's band edges weren't searched for again with spin–orbit coupling, so its gap with that may be too wide."]}, "run_times": {"this_property": ["r²SCAN+rVV10 single point with electric field gradients (28 atoms, 50 k-points): 73 s on 16 vCPUs (Intel Xeon).", "r²SCAN+rVV10 single point (28 atoms, 50 k-points): 65 s on 16 vCPUs (Intel Xeon).", "Together these used 37 vCPU-minutes."]}}